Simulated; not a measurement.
{"step": "SiH3N(CH3)2* → N(CH3)2* + SiH3*", "covered_by": "Cl*, 10 in the cell, or 8.5 a nm²", "face": "CoSi(100)", "about": "Part of a network of reactions for the thermal atomic layer deposition of CoSi on itself. The slab was cut from the crystal at rev-vdW-DF2's lattice (a = 4.419 Å), and is 7.5 Å thick, with its lowest 50% of atoms held and Co and Si outermost. In rev-vdW-DF2 it had the lowest surface energy, by only 1 to 3%, of 29 endings of 6 low-index faces that aren't polar, each in its smallest cell, at chemical potentials midway between those of the film's equilibria with its two neighbouring solids. In rev-vdW-DF2's tests of this slab with Cl, CO and an adatom, a finer k-mesh than the energies' moved an energy of adsorption by up to 0.008 eV (0.5%), a wider cell (where the site was the same) by 0.005 eV (0.3%), and more held layers by 0.01 eV (0.7%), where the percentages are of those energies' mean size. The clean slab has no moment in rev-vdW-DF2, but r²SCAN+rVV10 has a magnetic state that is 20 meV an atom lower, which isn't used.", "method": "Plane-wave PAW DFT in our DFT code. rev-vdW-DF2 made the structures and vibrations, from starts that learned potentials proposed, and r²SCAN+rVV10, optB88-vdW and RPBE are single points on those structures. optB88-vdW is close kin to rev-vdW-DF2, so their agreement shows little. RPBE has no dispersion, so it binds large fragments too weakly, to the slab and to each other. A star marks what is adsorbed. Energies are electronic, with no zero-point energy unless they say so. PET-MAD ran with D3 dispersion. The slab is Co48Si48, with its lowest 48 atoms held, in a cell of 1.17 nm² by 25 Å, with a dipole correction. Its k-mesh is 2×2 shifted for structures and 3×3 for energies, which are extrapolated from a Gaussian smearing of 0.2 eV. Each energy had a search for lower electronic states. rev-vdW-DF2's also tested for a magnet, and the other methods have spin only where it found one. In a bond or a structure the slab's atoms are marked (s) and the layer's (l), and z is from the slab's highest atom under the layer alone. Atoms count as bonded within 1.22 times the sum of their covalent radii plus 0.1 Å, and hollows of different stacking aren't told apart. Wavenumbers are with the slab held still, so by the reduced mass the stretch of a bond to one of its atoms is too low, by up to about half where that atom is much the lighter. The layer is held still too, so the stretch of a heavy atom's bond to one of its light atoms can be several times too low. The layer's copies are spectators, and whatever the equation names is added to them. Every structure has that same count, which stay whole on the slab but are arranged anew, and its energy is taken against the layer alone, as its own search arranged it, which needn't be the lowest way. What is added can squeeze the spectators into the rest of a small cell, which can cost more than on a wide face at this coverage. Only a metal atom that is added, bare or in a complex, may bond to spectators, and not if one of its ligands is their like. Any other bond to one counts as another species, and so as another step. Whether such a layer would form, or last at a process's temperature, isn't tested here. Each reactant and product is at its lowest found, in a cell of its own with the whole layer. But SiH3N(CH3)2* was sought by landing the free molecule, so a lower form may lie behind a barrier. A path may pass through such a form, and the values still count from the given one.", "the_layer_alone_in_rev-vdW-DF2": {"copies_by_their_bonds": {"Cl to 1 Co and 1 Si": 8, "Cl to 1 Si": 2}, "it_rebuilds_the_face": "It moves atoms of the slab by up to about 1.1 Å."}, "search": "The learned potential PET-MAD began 18 scans and 40 guesses with the bonds half made, tried tops in 96 further arrangements of the spectators, and refined the lowest. DFT tried 3 of its lowest paths, and a lower one may exist. Moves between sites, of the spectators too, are taken to be faster than the step.", "known_errors": ["Against 15 barriers of small molecules on Ru, Rh, Ir and NiAl, derived from measurements (three are those of functionals that match molecular beams, one of them RPBE), the mean absolute error was 0.41 eV (46% of the mean size) in rev-vdW-DF2, 0.50 (55%) in r²SCAN+rVV10, 0.35 (39%) in optB88-vdW and 0.16 (18%) in RPBE. On average rev-vdW-DF2 put the 7 from the gas 0.56 eV (77%) too low, the 5 splittings on the surface 0.29 eV (31%) too low and the 3 recombinations 0.28 eV (22%) too high. In rev-vdW-DF2, 29 differences between them of over 0.2 eV (0.87 on average) were 58% off, and 86% had the right sign. So rev-vdW-DF2 missed our pass mark (0.2 eV and 25%, with differences under 50% off and 85% right in sign). RPBE met it. Trends between faces are barely tested. No measured case had a halogen, a precursor or a large ligand, or was on Mo or a silicide.", "That check is of clean faces. Among spectators only two values were checked, water's binding among O on Ru and CO's barrier to burning among O on Rh (with 0.44 of a layer, against the measured 0.5), and the mean absolute error was 0.18 eV (20% of the mean size) in rev-vdW-DF2, 0.33 (37%) in r²SCAN+rVV10, 0.18 (21%) in optB88-vdW and 0.27 (30%) in RPBE. These are too few for a pass.", "A lower arrangement may exist. A fragment that is no step's reactant has seldom had such a start.", "Of 161 random states and tops on covered faces, a search twice as long from another seed found one lower by over 0.1 eV for 29 (18%), by 1.12 eV at most, and only a higher one for 25. It found one for 1 of the 2 that had none.", "In 14 random cases with no spin in the narrower cells, VASP's r²SCAN+rVV10 gave the saddles' heights over their two ends within 0.008 eV of this program's on average (1.0% of their mean size), and 0.04 eV at worst."], "outcome": "On the lowest proposed path DFT couldn't converge this step's saddle, so the barrier is only an estimate, which may be too high or too low. The top is no stationary point: DFT relaxed it with its reacting coordinates held where PET-MAD's path was highest, and with springs on any other bond within the adsorbate that was about to part. Its distances from the slab were held too, as a first relaxation slid away from that point or was otherwise unsound. ", "top_above_the_reactants_eV": {"clean": {"r²SCAN+rVV10": 1.12, "RPBE": 1.05}}, "top_above_the_free_molecule_eV": {"clean": {"r²SCAN+rVV10": -1.23, "optB88-vdW": -0.94, "RPBE": 0.24}}, "in_rev-vdW-DF2": {"apart": {"SiH3N(CH3)2*": "it lies clear of the slab", "SiH3*": "Si to 2 Co and 3 Si; H to 1 Co"}, "at_the_top": {"bonds_to_the_slab_Å": {"N5–Co(s)": [2.0], "N5–Si(s)": [2.21], "Si10–Co(s)": [2.23], "Si10–Si(s)": [2.5], "H11–Co(s)": [1.53]}, "own_bonds_Å": {"C1–N5": 1.47, "N5–C6": 1.47, "Si10–H11": 1.65, "Si10–H12": 1.48, "Si10–H13": 1.49}, "bader_charge_e": 0.02, "bader_charges_e": {"C1": 0.3, "N5": -1.09, "C6": 0.32, "Si10": 2.01}, "work_function_eV": {"the_layer_alone": 5.66, "with_it": 5.12}, "wavenumbers_cm-1": "123 153 164 175 224 249 261 309 330 374 391 429 495 549 571 692 899 935 1004 1067 1107 1113 1179 1270 1386 1406 1418 1430 1445 1455 1816 2179 2246 2892 2912 2946 2970 3119 3128", "to_the_nearest_spectators_Å": ["H7–Cl(l) 2.35", "H11–Cl(l) 2.36", "H2–Cl(l) 2.47"]}}, "notes": ["SiH3N(CH3)2* is bound differently on the clean face (N to 1 Si; Si to 1 Co and 1 Si; H to 1 Co), so the two faces' values are of unlike states.", "In RPBE the reactant lies above the free molecule at this structure, so barriers and rates from that state mean little there."], "doubts": ["Some of these results are doubtful; see the notes after them."], "notes_on_the_results": {"doubts": ["SiH3N(CH3)2*, with the layer, moves an atom of the slab by about 1.13 Å, so it doesn't simply lie on the face as that was cut.", "In rev-vdW-DF2 2 of 5 starts of SiH3N(CH3)2* on the clean face didn't stay as they were. The lowest of those became SiH2N(CH3)2* + H*, 0.10 eV below the given state, which may be short-lived.", "On PET-MAD 37 of 112 starts of SiH3N(CH3)2* on the clean face broke up, so it may split as it lands. Its state is only the lowest that stayed whole.", "SiH3*, with the layer, moves an atom of the slab by about 1.15 Å, so it doesn't simply lie on the face as that was cut.", "The top, with the layer, moves an atom of the slab by about 1.19 Å, so it doesn't simply lie on the face as that was cut."]}, "run_times": ["a search for a fragment's layers with the learned potential PET-MAD (114 atoms): 3,923 s on 16 vCPUs (AMD EPYC).", "anneals by molecular dynamics, and relaxations with a learned potential, and not DFT (106 atoms): 85 s on one shared H100.", "relaxations with a learned potential, and not DFT (106 atoms): 1 s on one shared H100.", "rev-vdW-DF2 relaxation of a slab in our DFT code, 5 runs (106 atoms): 100 to 351 s each on 16 vCPUs (AMD EPYC, Intel Xeon).", "rev-vdW-DF2 single point on a slab in our DFT code, with a search for lower electronic states, 3 runs (106 to 119 atoms): 36 to 832 s each on 16 vCPUs (AMD EPYC, Intel Xeon).", "a search for a fragment's poses with the learned potential PET-MAD (109 atoms): 1,378 s on 16 vCPUs (AMD EPYC).", "a search for a step's saddles with the learned potential PET-MAD, 2 runs (109 to 119 atoms): 2,504 to 2,637 s each on 16 vCPUs (AMD EPYC, Intel Xeon).", "a search for a fragment's poses among spectators with the learned potential PET-MAD (119 atoms): 1,619 s on 16 vCPUs (Intel Xeon).", "rev-vdW-DF2 search for a saddle and its ends in our DFT code, with the learned potential PET-MAD choosing the steps, 2 runs (119 atoms): 2,189 to 5,571 s each on 16 vCPUs (AMD EPYC, Intel Xeon).", "r²SCAN+rVV10 single point on a slab in our DFT code, with a search for lower electronic states, 2 runs (106 to 119 atoms): 188 to 625 s each on 16 vCPUs (AMD EPYC, Intel Xeon).", "optB88-vdW single point on a slab in our DFT code, with a search for lower electronic states, 2 runs (106 to 119 atoms): 56 to 114 s each on 16 vCPUs (AMD EPYC, Intel Xeon).", "RPBE single point on a slab in our DFT code, with a search for lower electronic states, 2 runs (106 to 119 atoms): 47 to 151 s each on 16 vCPUs (AMD EPYC, Intel Xeon).", "rev-vdW-DF2 relaxation of a held top in our DFT code, with the learned potential PET-MAD choosing the steps, 2 runs (119 atoms): 239 to 339 s each on 16 vCPUs (AMD EPYC, Intel Xeon).", "rev-vdW-DF2 force constants of an adsorbate by finite differences in our DFT code, 3 runs (119 atoms): 416 to 588 s each on 16 vCPUs (AMD EPYC)."]}